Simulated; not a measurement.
{"formula": "Li3PO4", "space_group": "Pmn2_1", "property": "Raman spectrum", "method": {"name": "harmonic modes at Γ, from force constants, Born charges and Raman tensors by perturbation theory in r²SCAN, with Placzek's formula for a powder's areas at 532 nm and 300 K, off resonance", "program": "The DFT code, with our own scripts for the modes, their symmetries and their areas", "known_error": "In our tests on 40 insulators, half of 110 measured Raman lines were met within 1.4%, and nine in ten within 7%; the line of largest area was the one that is measured strongest in 8 of 10 crystals (whose spectra we took from memory), and no efficiency was set against a measured one."}, "notes": ["Strongest means of largest area. Widths aren't calculated, and a narrow line may stand taller.", "Only a few kinds of bond are examined in naming a mode's motion, so it may also stretch others.", "Stability away from Γ wasn't calculated.", "The remaining notes are on the crystal's structure and ground state.", "The gap in r²SCAN is typically 20 to 30% too narrow, by our tests."], "structure": {"cell": {"a": 6.086, "b": 5.213, "c": 4.83}, "sites": [["Li", "2a", 0, 0.1581, 0], ["Li", "4b", 0.2473, 0.3272, 0.5009], ["P", "2a", 0, 0.8254, 0.509], ["O", "2a", 0, 0.1065, 0.4072], ["O", "2a", 0, 0.8198, 0.8285], ["O", "4b", 0.2082, 0.6865, 0.4026]], "relaxed_in": "r²SCAN", "starting_structure": "a measured one from the Crystallography Open Database"}, "values": {"lines_allowed_by_symmetry": 45, "strongest_line_cm-1": 933, "strongest_line_percent_of_area": 64, "strongest_line_efficiency_1e-9_per_cm_per_sr": 46, "total_efficiency_1e-9_per_cm_per_sr": 73, "lines": [{"frequency_cm-1": 164, "symmetry": "A2", "area_percent_of_strongest": "<1", "kinetic_energy_and_motion": "O 69%, P 22%; shifts PO₄ groups"}, {"frequency_cm-1": 187, "symmetry": "A1", "area_percent_of_strongest": "<1", "kinetic_energy_and_motion": "O 64%, P 24%; shifts PO₄ groups"}, {"frequency_cm-1": 193, "symmetry": "A2", "area_percent_of_strongest": "<1", "kinetic_energy_and_motion": "O 77%, Li 23%; turns PO₄ groups"}, {"frequency_cm-1": 203, "symmetry": "B2", "area_percent_of_strongest": "<1", "kinetic_energy_and_motion": "O 60%, P 36%; shifts PO₄ groups"}, {"frequency_cm-1": 232, "symmetry": "A1", "area_percent_of_strongest": "<1", "kinetic_energy_and_motion": "O 73%"}, {"frequency_cm-1": 246, "symmetry": "B1", "area_percent_of_strongest": "<1", "kinetic_energy_and_motion": "O 90%; turns PO₄ groups"}, {"frequency_cm-1": 251, "symmetry": "B2", "area_percent_of_strongest": "<1", "kinetic_energy_and_motion": "O 94%; turns PO₄ groups"}, {"frequency_cm-1": 274, "symmetry": "A2", "area_percent_of_strongest": "<1", "kinetic_energy_and_motion": "O 79%, P 16%; turns PO₄ groups"}, {"frequency_cm-1": 312, "symmetry": "B1", "area_percent_of_strongest": "<1", "kinetic_energy_and_motion": "O 94%; turns PO₄ groups"}, {"frequency_cm-1": 343, "symmetry": "B2", "area_percent_of_strongest": 1, "kinetic_energy_and_motion": "Li 85%"}, {"frequency_cm-1": 353, "symmetry": "A2", "area_percent_of_strongest": "<1", "kinetic_energy_and_motion": "Li 70%, O 29%"}, {"frequency_cm-1": 371, "symmetry": "A1", "area_percent_of_strongest": 7, "kinetic_energy_and_motion": "Li 67%, O 33%"}, {"frequency_cm-1": 387, "symmetry": "B1", "area_percent_of_strongest": "<1", "kinetic_energy_and_motion": "Li 69%, O 28%"}, {"frequency_cm-1": 391, "symmetry": "A2", "area_percent_of_strongest": 2, "kinetic_energy_and_motion": "Li 76%, O 23%"}, {"frequency_cm-1": 394, "symmetry": "A1", "area_percent_of_strongest": 2, "kinetic_energy_and_motion": "Li 74%, O 23%"}, {"frequency_cm-1": 404, "symmetry": "B1", "area_percent_of_strongest": "<1", "kinetic_energy_and_motion": "Li 89%"}, {"frequency_cm-1": 409, "symmetry": "B2", "area_percent_of_strongest": "<1", "kinetic_energy_and_motion": "Li 85%"}, {"frequency_cm-1": 414, "symmetry": "A2", "area_percent_of_strongest": 1, "kinetic_energy_and_motion": "Li 78%, O 22%"}, {"frequency_cm-1": 415, "symmetry": "A1", "area_percent_of_strongest": 1, "kinetic_energy_and_motion": "Li 88%"}, {"frequency_cm-1": 427, "symmetry": "B1", "area_percent_of_strongest": "<1", "kinetic_energy_and_motion": "Li 93%"}, {"frequency_cm-1": 451, "symmetry": "B1", "area_percent_of_strongest": 1, "kinetic_energy_and_motion": "Li 63%, O 31%"}, {"frequency_cm-1": 452, "symmetry": "B2", "area_percent_of_strongest": "<1", "kinetic_energy_and_motion": "Li 77%, O 21%"}, {"frequency_cm-1": 455, "symmetry": "B2", "area_percent_of_strongest": 1, "kinetic_energy_and_motion": "O 61%, Li 38%; bends PO₄ groups"}, {"frequency_cm-1": 456, "symmetry": "A1", "area_percent_of_strongest": "<1", "kinetic_energy_and_motion": "Li 54%, O 45%"}, {"frequency_cm-1": 468, "symmetry": "A2", "area_percent_of_strongest": "<1", "kinetic_energy_and_motion": "Li 87%"}, {"frequency_cm-1": 487, "symmetry": "A1", "area_percent_of_strongest": 3, "kinetic_energy_and_motion": "Li 73%, O 23%"}, {"frequency_cm-1": 494, "symmetry": "A1", "area_percent_of_strongest": "<1", "kinetic_energy_and_motion": "Li 68%, O 31%"}, {"frequency_cm-1": 495, "symmetry": "B2", "area_percent_of_strongest": "<1", "kinetic_energy_and_motion": "Li 72%, O 28%"}, {"frequency_cm-1": 509, "symmetry": "A2", "area_percent_of_strongest": "<1", "kinetic_energy_and_motion": "O 60%, Li 40%; bends PO₄ groups"}, {"frequency_cm-1": 529, "symmetry": "B1", "area_percent_of_strongest": "<1", "kinetic_energy_and_motion": "O 58%, Li 41%; bends PO₄ groups"}, {"frequency_cm-1": 545, "symmetry": "B2", "area_percent_of_strongest": "<1", "kinetic_energy_and_motion": "Li 84%, O 16%"}, {"frequency_cm-1": 585, "symmetry": "B2", "area_percent_of_strongest": 1, "kinetic_energy_and_motion": "O 68%, P 22%; bends PO₄ groups"}, {"frequency_cm-1": 586, "symmetry": "A1", "area_percent_of_strongest": 2, "kinetic_energy_and_motion": "O 64%, P 24%; bends PO₄ groups"}, {"frequency_cm-1": 592, "symmetry": "B1", "area_percent_of_strongest": "<1", "kinetic_energy_and_motion": "O 69%, P 19%; bends PO₄ groups"}, {"frequency_cm-1": 620, "symmetry": "A1", "area_percent_of_strongest": 2, "kinetic_energy_and_motion": "O 65%, Li 19%, P 15%; bends PO₄ groups"}, {"frequency_cm-1": 620, "symmetry": "B2", "area_percent_of_strongest": "<1", "kinetic_energy_and_motion": "O 64%, Li 18%, P 18%; bends PO₄ groups"}, {"frequency_cm-1": 634, "symmetry": "A2", "area_percent_of_strongest": 3, "kinetic_energy_and_motion": "O 77%; bends PO₄ groups"}, {"frequency_cm-1": 933, "symmetry": "A1", "area_percent_of_strongest": 100, "kinetic_energy_and_motion": "O 100%; stretches P–O symmetrically"}, {"frequency_cm-1": 941, "symmetry": "B2", "area_percent_of_strongest": "<1", "kinetic_energy_and_motion": "O 98%; stretches P–O symmetrically"}, {"frequency_cm-1": 1006, "symmetry": "B1", "area_percent_of_strongest": 2, "kinetic_energy_and_motion": "O 56%, P 44%; stretches P–O antisymmetrically"}, {"frequency_cm-1": 1015, "symmetry": "A1", "area_percent_of_strongest": 5, "kinetic_energy_and_motion": "O 58%, P 42%; stretches P–O antisymmetrically"}, {"frequency_cm-1": 1017, "symmetry": "A1", "area_percent_of_strongest": 6, "kinetic_energy_and_motion": "O 56%, P 44%; stretches P–O antisymmetrically"}, {"frequency_cm-1": 1039, "symmetry": "B2", "area_percent_of_strongest": 1, "kinetic_energy_and_motion": "O 56%, P 43%; stretches P–O antisymmetrically"}, {"frequency_cm-1": 1045, "symmetry": "B2", "area_percent_of_strongest": "<1", "kinetic_energy_and_motion": "O 56%, P 44%; stretches P–O antisymmetrically"}, {"frequency_cm-1": 1055, "symmetry": "A2", "area_percent_of_strongest": 5, "kinetic_energy_and_motion": "O 54%, P 45%; stretches P–O antisymmetrically"}], "optical_modes_by_where_symmetry_allows_them": {"Raman": "10A2", "Raman and infrared": "13A1 + 9B1 + 13B2"}, "mean_electronic_permittivity": 2.44}, "ground_state": {"method": "r²SCAN", "program": "dft", "energy_above_hull_meV_per_atom": 0, "magnetic_order": "none"}, "notes_on_the_results": {"notes": ["In the vibration at 933 cm⁻¹, with the largest move of an atom taken as 0.1 Å, the first-order changes of length include +0.09 to +0.10 Å for P–O (1.54 to 1.55 Å long) and −0.05 to −0.04 Å for Li–O (1.91 to 2.01 Å long, and changing most at 1.95).", "For the three strongest lines, the sites with at least 15% of the kinetic energy are: O3 (48%), O1 (28%) and O2 (24%) in the A1 line at 933 cm⁻¹; Li1 (63%) and O1 (22%) in the A1 line at 371 cm⁻¹; P (44%) and O1 (40%) in the A1 line at 1017 cm⁻¹. An element's sites are numbered in the structure's order.", "Polar modes are given at their transverse frequencies, with only the Raman area that is scattered within about 15 cm⁻¹ of those. Their longitudinal and oblique waves scatter at other frequencies, up to 1138 cm⁻¹, and are left out of the lines, the total and the shares."]}, "run_times": {"this_property": ["r²SCAN DFPT Γ-point phonons, permittivity and Born charges with their ground state (16 atoms, 72 k-points, further k-points of its own for the field's response): 23 s on 16 vCPUs (AMD EPYC).", "r²SCAN DFPT Raman tensors and χ⁽²⁾ with their ground state (16 atoms, 36 k-points, 80-point k-mesh for the density and further k-points of its own for the field's response): 17 s on 16 vCPUs (AMD EPYC).", "Together these used 11 vCPU-minutes."]}}